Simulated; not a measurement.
{"formula": "Mn2WAl", "space_group": "P4/mmm", "property": "optical response and colour of a metal", "method": {"name": "r²SCAN", "program": "dft", "known_error": "In our tests on 21 metals, its reflectance near 633 nm missed the measured one by 4 percentage points in the median, but by 19 to 28 in copper, TiN and AuAl₂, and in an earlier test by 38 in VN."}, "notes": ["The spectrum is that of independent particles, without local fields or spin–orbit coupling. The free electrons' damping isn't calculated, but taken as 0.1 eV. The transitions between bands are smeared by 0.1 eV, and their lifetimes, which would smooth peaks and dips, are left out.", "A reflectance is a flat surface's at normal incidence, and the colour is that of its mirror reflection in daylight. They and ε are means over polarisations. The film is free-standing and has that mean ε, and the sunlight is AM1.5G. The sphere is far smaller than the wavelength, and a value for a range is a mean over photon energy.", "These are the figures of the magnetic order that is given, and can change much with that order. The plasma energy and colour can be far off if the moments are false.", "The lowest plasmon is taken as the first energy at which ε₁ rises through zero with an ε₂ under 2, or under 5 if that zero is sharp. The strongest peak of energy loss can lie far higher. Over 8 eV ε₁ often grazes zero, so the plasmon can be many eV wide, and another zero could have counted. Its energy hasn't been tested against measurement.", "The remaining notes are on the crystal's structure and ground state.", "r²SCAN can give a metal moments that are too large, or that the real one lacks, and can choose the wrong order."], "caution": "The crystal's structure or ground state is in some doubt; see the notes after the results.", "values": {"unscreened_plasma_energy_of_free_electrons_eV": 2.82, "polarisation_of_plasmon_and_onset": "none, as they are those of the mean ε", "lowest_plasmon_eV": 21.16, "interband_onset_eV": null, "reflectance_percent": {"450 nm": 55, "550 nm": 57, "633 nm": 62, "650 nm": 63}, "permittivity_at_633_nm": {"ε1": -5.5, "ε2": 26}, "interband_ε2": {"0.5 eV": 89, "0.75 eV": 47, "1 eV": 47, "1.25 eV": 44, "1.5 eV": 35, "2 eV": 25, "3 eV": 18, "5 eV": 10}, "plasmonic_quality_−ε1/ε2_at_633_nm": 0.21, "colour_CIELAB": {"L*": 80, "a*": 2, "b*": 3, "C*": 3}, "sunlight_absorbed_by_an_opaque_piece_percent": 39, "daylight_through_a_10_nm_film_percent": 20, "width_of_hyperbolic_range_eV": 0.0, "absorption_of_a_small_sphere_in_water_um2_per_um3": {"400 to 700 nm": 13, "700 to 1350 nm": 3.6}, "mean_interband_ε2_from_800_to_2500_nm": 48}, "structure": {"cell": {"a": 4.201, "c": 3.079}, "sites": [["Mn", "2e", 0, 0.5, 0.5], ["W", "1a", 0, 0, 0], ["Al", "1c", 0.5, 0.5, 0]], "relaxed_in": "r²SCAN", "starting_structure": "a calculated one from the Open Quantum Materials Database"}, "ground_state": {"method": "r²SCAN", "program": "dft", "energy_above_hull_meV_per_atom": 113, "magnetic_order": "antiferromagnetic"}, "notes_on_the_results": {"notes": ["The free electrons' plasma energy is 2.82 eV (2.8 across c and 2.9 along c). The mean ε₁ first rises through zero at 0.76 eV, but with an ε₂ of 48 that is too damped to count as a plasmon. The lowest zero that is sharp, or has little loss, is the plasmon at 21.16 eV.", "The mean ε₂ of the transitions between bands is already over 1 at 0.3 eV, the lowest energy that is looked at, so no onset is given. A clear window, in which it stays under 1 just above the plasmon, is looked for only where the plasmon lies under 5 eV.", "At 633 nm, depending on the polarisation, it reflects 64% across c and 58% along c, a contrast of 5 points by the unrounded values.", "The absorption of a small sphere of it in water has no strong, clear peak between 0.5 and 5 eV, but rises to 47 μm² per μm³ by 5 eV. The sphere's plasmon needs ε₁ near −3.5 and a small ε₂.", "From 2.03 eV to 3.16 eV, ε₁ is negative for one polarisation and positive for another, and that is the widest of several such stretches. But to count as hyperbolic it has to be larger in size than ε₂ in both, and no such range is 0.05 eV wide. Within that stretch it comes nearest at 2.18 eV, where ε is −6.3 + 22i across c and 5.7 + 19i along c.", "The remaining notes are on the crystal's structure and ground state.", "Another structure of this formula, one from the Materials Project in space group Fm-3m, lies 19 meV per atom below the crystal."]}, "run_times": {"this_property": ["r²SCAN single point with independent-particle optics (8 atoms, 810 k-points, 405-point k-mesh for the optics, 113 bands, k·p interpolation between the k-points, spin-polarised): 2.5 min on 4 vCPUs (Intel Xeon)."]}}